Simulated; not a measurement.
{"formula": "GaCrTe3", "space_group": "Pnma", "property": "electric field gradients and quadrupole couplings", "method": {"name": "r²SCAN+rVV10", "program": "dft", "known_error": "In our tests on 74 crystals, none a known magnet or with a U, 83 quadrupole couplings lay typically 10% from the measured ones, but small ones can be far off, and in four salts with nearly degenerate d orbitals Fe's Mössbauer splittings were mostly 1.6 to 3 times too large."}, "notes": ["The gradients are for atoms at rest. Vzz is the tensor's principal value of largest size. A coupling is the size of eQVzz/h, for the isotope's tabulated quadrupole moment Q (Stone, IAEA, INDC(NDS)-0833, 2021). A site's number counts its element's sites in the structure's order.", "Spin–orbit coupling is left out, which can move the gradients at and beside Te. In our tests it moved some heavy elements' by next to nothing, and Bi's in Bi₂Se₃ by over half.", "The gradients are those of the magnetic state, whose order, uneven filling of the orbitals or slight distortion can give a site a gradient or an asymmetry that the structure's symmetry forbids. Where it makes a site's atoms differ, the largest is given. An NQR line leaves out the hyperfine field of that order, which would split it.", "The remaining notes are on the crystal's structure and ground state.", "The ground state's band edges weren't searched for again with spin–orbit coupling, so its gap with that may be too wide. The ground state's two gaps alone don't show whether spin–orbit coupling has inverted the bands.", "Without a U, the gap in r²SCAN+rVV10 of a compound with moments on an open d shell can be several times too narrow.", "With spin–orbit coupling a gap in r²SCAN+rVV10 is usually too narrow, unless the bands are inverted, so it needn't be nearer the real one than the gap without.", "r²SCAN+rVV10 can choose the wrong magnetic order, or give one to a crystal that really has none."], "caution": "Some of these results are doubtful; see the notes after them.", "values": {"sites": {"Ga": {"Vzz_1e21_V_per_m2": -1.92, "asymmetry": 0.52, "Vzz_axis": "at 22° to its shortest bond (to Te)", "isotope": "69Ga", "quadrupole_coupling_size_MHz": 7.93, "highest_NQR_line_MHz": 4.14}, "Cr": {"Vzz_1e21_V_per_m2": 0.95, "asymmetry": 0.65, "isotope": "53Cr", "quadrupole_coupling_size_MHz": 3.46, "highest_NQR_line_MHz": 1.85}, "Te1": {"Vzz_1e21_V_per_m2": 16.9, "asymmetry": 0.36}, "Te2": {"Vzz_1e21_V_per_m2": 17.4, "asymmetry": 0.99}, "Te3": {"Vzz_1e21_V_per_m2": 21.5, "asymmetry": 0.17}}}, "structure": {"cell": {"a": 10.938, "b": 4.053, "c": 13.34}, "sites": [["Ga", "4c", 0.2285, 0.25, 0.2052], ["Cr", "4c", 0.404, 0.25, 0.8883], ["Te", "4c", 0.2692, 0.25, 0.3961], ["Te", "4c", 0.4187, 0.25, 0.6764], ["Te", "4c", 0.4268, 0.25, 0.0942]], "relaxed_in": "r²SCAN+rVV10", "starting_structure": "a guess, made by putting other elements into another crystal's structure, and relaxing or resizing it with learned potentials"}, "ground_state": {"method": "r²SCAN+rVV10", "program": "dft", "energy_above_hull_meV_per_atom": 0, "magnetic_order": "ferromagnetic", "kind_of_order_is_decided_in_this_method": false}, "notes_on_the_results": {"notes": ["By Löwdin's projections, Ga's p orbital along the axis of Vzz holds 0.65 electrons, and the two across it 0.64 each on average. These counts move charge from anions to cations, so they compare only between sites with like neighbours, and to about 0.03 electron. In our tests an imbalance of under 0.2 electron followed the gradient poorly.", "Where the asymmetry is near 1, Vzz's sign and axis say little.", "The remaining notes are on the crystal's structure and ground state.", "The magnetic order is undecided, since the lowest states are too close to rank with confidence.", "The gap depends on the order: in r²SCAN+rVV10 and on the same k-points, another state, with opposed spins and no net moment, has a gap that is 0.12 eV wider."]}, "run_times": {"this_property": ["r²SCAN+rVV10 single point with electric field gradients (20 atoms, 80 k-points, spin-polarised): 78 s on 16 vCPUs (AMD EPYC).", "r²SCAN+rVV10 single point (20 atoms, 80 k-points, spin-polarised): 77 s on 16 vCPUs (AMD EPYC).", "Together these used 41 vCPU-minutes."]}}